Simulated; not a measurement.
{"series": "Capture at the levels of Si_Al in α-Al₂O₃", "what_changes": "the charge", "about": "These values are gathered from the members' own records, and the series may have further members that aren't given here. A pair of members is compared in the methods that have both. The methods disagree on it if two put it in opposite orders, each by more than any stated margin, and it's otherwise too close to tell if one is within that margin. Signs are counted likewise. A percentage is null where the mean size is within the margin. Agreement between methods doesn't show that they're right.", "quantities": [{"quantity": "the level above the valence band, in eV", "methods_and_checks": ["DFT, in supercells of 120 to 224 sites, with the screened hybrid HSE06, r²SCAN with 1/ε∞ of exact exchange (DD-r²SCAN), the middle-range hybrid HISS and plain r²SCAN. Each has its own band edges and its own curves, along the line between the two charges' minima. A small v is a vacancy. HSE06's levels passed their lab check, missing 55 measured ones, mostly in Si, Ge and GaN, by 0.13 eV on average (10% of the gap), while HISS's and r²SCAN's failed it. HSE06's differences within a host missed by 0.14 eV, nearly their own mean size, its only three in oxides were about 0.4 eV too shallow, and no gate oxide or silicon nitride was checked."], "members": [{"member": "(+1/0)", "note": "0 is never the stable charge.", "HSE06": 7.65, "DD-r²SCAN": 8.7, "HISS": 8.39, "r²SCAN": 6.76}, {"member": "(-1/-2)", "note": "Its own record has further notes. In Si_Al(-1), Si has left its site.", "HSE06": 7.74, "DD-r²SCAN": 8.8, "HISS": 8.47, "r²SCAN": 6.87}, {"member": "(-2/-3)", "note": "Its own record has further notes. It's outside the gap in r²SCAN.", "HSE06": 7.85, "DD-r²SCAN": 8.98, "HISS": 8.49, "r²SCAN": 7.23}], "agreement": {"margin": 0.03, "all methods": {"on_each_member's_sign": {"disagree": 0}, "on_each_pair's_order": {"disagree": 0}}, "DD-r²SCAN against HSE06": {"on_each_member's_sign": {"disagree": 0}, "on_each_pair's_order": {"disagree": 0}, "mean_difference": 1.08, "mean_absolute_difference_as_percent_of_the_mean_size": 13.9, "mean_absolute_difference_in_changes_between_members_as_percent_of_their_mean_size": 40.0}, "HISS against HSE06": {"on_each_member's_sign": {"disagree": 0}, "on_each_pair's_order": {"disagree": 0}, "mean_difference": 0.703, "mean_absolute_difference_as_percent_of_the_mean_size": 9.1, "mean_absolute_difference_in_changes_between_members_as_percent_of_their_mean_size": 50.0}, "r²SCAN against HSE06": {"on_each_member's_sign": {"disagree": 0}, "on_each_pair's_order": {"disagree": 0}, "mean_difference": -0.793, "mean_absolute_difference_as_percent_of_the_mean_size": 10.2, "mean_absolute_difference_in_changes_between_members_as_percent_of_their_mean_size": 135.0}}}, {"quantity": "the mean of the two charges' relaxation energies, in eV", "methods_and_checks": ["DFT, in supercells of 120 to 224 sites, with the screened hybrid HSE06, r²SCAN with 1/ε∞ of exact exchange (DD-r²SCAN), the middle-range hybrid HISS and plain r²SCAN. Each has its own band edges and its own curves, along the line between the two charges' minima. A small v is a vacancy. These missed their lab check: 20 in HSE06, mostly in GaN, were too large by 0.17 eV on average (53% of their mean), as an offset and not a factor, though changes within a host were good to 28%."], "members": [{"member": "(+1/0)", "note": "0 is never the stable charge. HSE06's, DD-r²SCAN's, HISS's and r²SCAN's rest on an extended curve.", "HSE06": 2.55, "DD-r²SCAN": 3.07, "HISS": 3.08, "r²SCAN": 2.45}, {"member": "(-1/-2)", "note": "Its own record has further notes. In Si_Al(-1), Si has left its site. HSE06's, DD-r²SCAN's, HISS's and r²SCAN's rest on an extended curve.", "HSE06": 2.49, "DD-r²SCAN": 2.7, "HISS": 2.73, "r²SCAN": 2.36}, {"member": "(-2/-3)", "note": "Its own record has further notes. r²SCAN's rests on an extended curve.", "HSE06": 2.1, "DD-r²SCAN": 2.35, "HISS": 2.36, "r²SCAN": 2.07}], "agreement": {"margin": 0.03, "all methods": {"on_each_member's_sign": {"disagree": 0}, "on_each_pair's_order": {"disagree": 0}}, "DD-r²SCAN against HSE06": {"on_each_member's_sign": {"disagree": 0}, "on_each_pair's_order": {"disagree": 0}, "mean_difference": 0.327, "mean_absolute_difference_as_percent_of_the_mean_size": 13.7, "mean_absolute_difference_in_changes_between_members_as_percent_of_their_mean_size": 68.9}, "HISS against HSE06": {"on_each_member's_sign": {"disagree": 0}, "on_each_pair's_order": {"disagree": 0}, "mean_difference": 0.343, "mean_absolute_difference_as_percent_of_the_mean_size": 14.4, "mean_absolute_difference_in_changes_between_members_as_percent_of_their_mean_size": 64.4}, "r²SCAN against HSE06": {"on_each_member's_sign": {"disagree": 0}, "on_each_pair's_order": {"disagree": 0}, "mean_difference": -0.0867, "mean_absolute_difference_as_percent_of_the_mean_size": 3.6, "mean_absolute_difference_in_changes_between_members_as_percent_of_their_mean_size": 22.2}}}, {"quantity": "the classical barrier to capturing an electron, in eV, where the level is in the gap and the curves give one under 2.5", "methods_and_checks": ["DFT, in supercells of 120 to 224 sites, with the screened hybrid HSE06, r²SCAN with 1/ε∞ of exact exchange (DD-r²SCAN), the middle-range hybrid HISS and plain r²SCAN. Each has its own band edges and its own curves, along the line between the two charges' minima. A small v is a vacancy. These missed their lab check: half of 16 in HSE06 were 0.12 to 2.3 eV where the measured activation energy is under 0.09, so a high one doesn't show that the real capture is slow."], "members": [{"member": "(+1/0)", "note": "0 is never the stable charge. HSE06's, DD-r²SCAN's, HISS's and r²SCAN's rest on an extended curve."}, {"member": "(-1/-2)", "note": "Its own record has further notes. In Si_Al(-1), Si has left its site. HSE06's and r²SCAN's rest on an extended curve."}, {"member": "(-2/-3)", "note": "Its own record has further notes."}]}]}